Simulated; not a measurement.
{"formula": "FePd5Ga2", "space_group": "Pbam", "property": "relaxed structure and formation energy", "method": {"name": "r²SCAN", "program": "dft", "known_error": "On magnetic metals in our tests, it missed measured formation enthalpies by 0.08 eV per atom and volumes by 2% on average. Its competing phases and elements may have used any of our builds. Put on one zero, their energies agreed within 0.13 meV per atom in nine of ten, but about one magnetic run in fifty ended in another state."}, "notes": ["A learned potential took the relaxation's first steps, and DFT finished it. No distortion of lower symmetry was looked for, except any that an order of spins or orbitals brings, so the crystal may be unstable against one.", "The hull is built from a list of measured and predicted phases of these elements, in the same method. Most of those were relaxed by a learned potential and then loosely by DFT, which in a few left the potential's cell as it was.", "In our tests the cohesive energies of 22 transition metals missed by 0.4 eV per atom on average, and a compound carries its elements' errors in proportion.", "The states at the Fermi level are averaged over about 0.1 eV.", "A label such as Pd1 counts that element's sites, in the structure's order.", "Our list of phases has no other structure of this formula, so none was compared.", "r²SCAN puts the magnetic metals Cr, Fe and Co too low in energy beside many of their compounds, so one that has been made can seem unstable, most of all where that element is among its competing phases. In our tests, the formation energies of CoSb, Co₂P, Zr₂Co, HfCo₂, FeGe, FeSi and Cr₃Si lay about 0.1 to 0.2 eV per atom above measured ones, but those of Pt's alloys with Cr or Fe (CrPt₃, FePt, FePt₃ and Fe₃Pt) lay about as far below.", "r²SCAN can give a metal moments that are too large, or that the real one lacks, and can choose the wrong order."], "values": {"formation_energy_eV_per_atom": -0.462, "energy_above_hull_meV_per_atom": 52, "cohesive_energy_eV_per_atom": 4.32, "band_gap_eV": 0.0, "states_at_fermi_level_per_eV_per_atom": 0.38, "unenhanced_sommerfeld_coefficient_mJ_per_K2_per_mol_of_atoms": 0.91, "density_g_per_cm3": 10.47, "volume_Å3_per_atom": 14.42, "magnetic_order": "ferromagnetic", "kind_of_order_is_decided_in_this_method": true, "net_moment_μB_per_formula_unit": 3.82, "dimensions_of_bonding": 3, "is_polar": false, "nearest_neighbours_Å": {"Fe–Pd": 2.56, "Pd–Ga": 2.6}, "neighbours": {"Fe": "8 Pd (6 at 2.56 and 2 at 2.71 Å) and 4 Ga at 3.01 Å [distorted cuboctahedron]", "Pd1": "4 Ga at 2.67 Å, 2 Fe at 2.71 Å and 6 Pd (4 at 2.83 and 2 at 2.85 Å) [cuboctahedron]", "Pd2": "1 Fe at 2.56 Å, 4 Ga (2 at 2.60 and 2 at 2.79 Å) and 7 Pd (2 at 2.72, 2 at 2.84 and 3 at 2.85 Å) [cuboctahedron]", "Pd3": "2 Fe at 2.56 Å, 4 Ga at 2.63 to 2.81 Å and 6 Pd (2 at 2.83, 2 at 2.84 and 2 at 2.85 Å)", "Ga": "10 Pd at 2.60 to 2.81 Å and 2 Fe at 3.01 Å [cuboctahedron]"}, "shortest_distances_of_other_pairs_Å": {"Ga–Ga": 3.55, "Fe–Fe": 3.99}, "lowest_mixture_of_other_formulas": [{"formula": "Pd2Ga", "space_group": "Pnma", "share_of_atoms": 0.75, "formation_energy_eV_per_atom": -0.645, "structure_is_from": "the Materials Project"}, {"formula": "FePd2", "space_group": "I4/mmm", "share_of_atoms": 0.15, "formation_energy_eV_per_atom": -0.161, "structure_is_from": "Alexandria"}, {"formula": "Fe3Pd", "space_group": "P4/nmm", "share_of_atoms": 0.1, "formation_energy_eV_per_atom": -0.07, "structure_is_from": "our own calculations"}], "energy_above_that_mixture_meV_per_atom": 52}, "structure": {"cell": {"a": 5.411, "b": 10.683, "c": 3.991}, "sites": [["Fe", "2a", 0, 0, 0], ["Pd", "2c", 0, 0.5, 0], ["Pd", "4g", 0.0773, 0.2362, 0], ["Pd", "4h", 0.2003, 0.8896, 0.5], ["Ga", "4h", 0.1836, 0.6376, 0.5]], "relaxed_in": "r²SCAN", "before_relaxation": {"source": "a calculated one from the Alexandria database", "space_group": "Pbam", "cell": {"a": 5.46, "b": 10.804, "c": 4.017}, "sites": [["Fe", "2a", 0, 0, 0], ["Pd", "2c", 0, 0.5, 0], ["Pd", "4g", 0.0712, 0.2369, 0], ["Pd", "4h", 0.202, 0.8897, 0.5], ["Ga", "4h", 0.187, 0.6375, 0.5]]}}, "notes_on_the_results": {"notes": ["The formation energy is relative to ferromagnetic bcc Fe, fcc Pd (ferromagnetic in r²SCAN, unlike the real metal; the moments lower that metal by about 10 meV per Pd atom) and α-Ga."]}, "run_times": {"relaxation_and_ground_state": ["The learned potential PET-OMat, first guess at the structure, which DFT may not use (16 atoms): 7 s on 4 vCPUs (Intel Xeon).", "r²SCAN single point, 2 runs (16 atoms): 13 s (192 k-points, light settings) and 32 s (48 k-points, spin-polarised) on 4 vCPUs.", "r²SCAN single point, 15 runs (spin-polarised): from 10 s (16 atoms, 192 k-points, light settings) to 4.3 min (64 atoms, 64 k-points, light settings) on 16 vCPUs, summing to 18 min.", "r²SCAN relaxation, 3 runs (spin-polarised): from 24 s (16 atoms, 180 k-points, 5 steps) to 4.7 min (32 atoms, 200 k-points, 6 steps) on 16 vCPUs, summing to 5.7 min.", "r²SCAN single point with band energies (16 atoms, 400 k-points, bands at 183 k-points, spin-polarised): 56 s on 16 vCPUs (AMD EPYC).", "Together these used 6.5 vCPU-hours."]}}